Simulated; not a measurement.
{"formula": "RbMnSeCl6", "space_group": "P1", "property": "magnetic ground state among collinear orders", "method": {"name": "r²SCAN+U+rVV10 (U = 1.7 eV on Mn)", "program": "dft", "known_error": "On oxides and halides with a U in our tests, it told rightly whether a magnet has a net moment or is an antiferromagnet in 158 of 184, missed measured ordered moments by 0.3 μB on average, and gave an order to 10 of 11 that really have none. Its competing phases and elements may have used any of our builds. Put on one zero, their energies agreed within 0.13 meV per atom in nine of ten, but about one magnetic run in fifty ended in another state."}, "notes": ["The moments are spins alone, and a site's is that within a sphere whose radius is about 0.4 of its atom's shortest bond.", "A label such as Cl1 counts that element's sites, in the structure's order.", "In our tests on five chlorides and bromides, the gap in r²SCAN with a U was up to 1.5 eV too narrow."], "caution": "Some of these results are doubtful; see the notes after them.", "structure": {"cell": {"a": 5.792, "b": 6.796, "c": 6.821, "alpha": 99.77, "beta": 90.56, "gamma": 102.97}, "sites": [["Rb", "1a", 0, 0, 0], ["Mn", "1a", 0.7956, 0.3853, 0.6931], ["Se", "1a", 0.7516, 0.7843, 0.4267], ["Cl", "1a", 0.5174, 0.1343, 0.7842], ["Cl", "1a", 0.4728, 0.8472, 0.2327], ["Cl", "1a", 0.5541, 0.4123, 0.4243], ["Cl", "1a", 0.9524, 0.4768, 1.008], ["Cl", "1a", 0.9987, 0.1276, 0.4931], ["Cl", "1a", 1.0811, 0.6503, 0.6137]], "relaxed_in": "r²SCAN+U+rVV10 (U = 1.7 eV on Mn)", "starting_structure": "a calculated one from the Alexandria database"}, "values": {"magnetic_order": "ferromagnetic", "kind_of_order_is_decided_in_this_method": false, "net_moment_μB_per_formula_unit": 4.0, "magnetisation_T": 0.18, "site_moments_μB": {"Mn": 3.73, "Cl1": -0.03, "Cl4": -0.05, "Cl5": 0.04, "Cl6": -0.04}, "list_of_orders": [{"order": "spins opposed in all of the Mn–Mn pairs at 5.79 Å, all at 6.80 Å and all at 6.82 Å", "energy_meV_per_magnetic_atom": -0.1}, {"order": "parallel spins", "energy_meV_per_magnetic_atom": 0}, {"order": "spins opposed in none of the Mn–Mn pairs at 5.79 Å, all at 6.80 Å and all at 6.82 Å", "energy_meV_per_magnetic_atom": 0.4}, {"order": "spins opposed in all of the Mn–Mn pairs at 5.79 Å, all at 6.80 Å and none at 6.82 Å", "energy_meV_per_magnetic_atom": 0.9}]}, "ground_state": {"method": "r²SCAN+U+rVV10", "program": "dft", "energy_above_hull_meV_per_atom": 157}, "notes_on_the_results": {"notes": ["By their coarse meshes of k-points, the list's energies can be several meV off.", "The crystal's relaxation moved far from the starting structure.", "The magnetic order is undecided, since the lowest states are too close to rank with confidence. One of them has opposed spins and no net moment, and the values are for another.", "No state is clearly lower than this one, of those found from 12 collinear starts. The list's distances and energies, per Mn, are from rougher runs with fewer k-points, on the structure relaxed from parallel spins. With the full k-points, and relaxed only where that promised a gain, the best other state lies 0.1 meV per Mn lower. That is so slight that parallel spins are shown by convention. In the rougher runs, an opposed order at +1.5 meV per Mn has a gap in r²SCAN+U+rVV10 that is 0.13 eV wider than parallel spins'. The list leaves out further states, from +1.0 up.", "The electrons with a U may settle in several states, and this is the lowest that a search found in this cell."]}}